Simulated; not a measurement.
{"formula": "AgSn(SO4)2", "space_group": "R-3", "property": "orbital make-up of the electronic states", "method": {"name": "r²SCAN, with Löwdin's projections of the states", "program": "our DFT code", "known_error": "In our tests on 61 crystals, our DFT code and VASP agreed within 0.05 eV on a centre and 1 point on a share nine times in ten, but another choice of orbitals often changes a share by 10 to 60% of itself, and typically moves a centre by 0.1 eV, or by 0.3 for an early metal's d and 0.7 for a metal's p."}, "notes": ["Our DFT code projects the states on free atoms' orbitals, made orthogonal by Löwdin's method, and our own script averages over energy, so counts and shares are approximate.", "A shell's centre is the mean energy of the middle 80% of its filled states, over all its element's atoms, and its marks are the means around their 10% and 90% points. Its count includes its share of the bonds, so a formally empty shell has one too.", "Energies are from the valence-band top, and states are counted down to −12 eV, or −17 for Sn 5s. A shell may have gaps between its marks, so its centre is a mean and needn't be a level. Weight in a distant band can pull a mark far out, and the centre too.", "The shares of the highest filled and the lowest empty state are means over any states that are degenerate with them. Those within 0.3 eV can differ, since a flatter band nearby can outweigh that state.", "The rest of the states lies in shells that aren't named, such as most elements' outer s, or in no orbital, as between the atoms. Most metals' empty p shells aren't projected on, so their neighbours' counts and shares take in part of that weight.", "These states are calculated without spin–orbit coupling, which would split Sn 5p.", "The remaining notes are on the crystal's structure and ground state.", "r²SCAN can choose the wrong magnetic order, or give one to a crystal that really has none."], "caution": "Some of these results are doubtful; see the notes after them.", "structure": {"cell": {"a": 4.923, "c": 21.672}, "sites": [["Ag", "3a", 0, 0, 0], ["Sn", "3b", 0, 0, 0.5], ["S", "6c", 0, 0, 0.2529], ["O", "6c", 0, 0, 0.3197], ["O", "18f", 0.0093, 0.2897, 0.7714]], "relaxed_in": "r²SCAN", "starting_structure": "a calculated one from the Alexandria database"}, "values": {"filled_shells": {"Ag 4d": {"electrons_per_atom": 10.0, "centre_eV": -2.41, "lower_mark_eV": -3.5, "upper_mark_eV": -2.0}, "Sn 5s": {"electrons_per_atom": 1.3, "centre_eV": -5.45, "lower_mark_eV": -11.8, "upper_mark_eV": 0.0}, "Sn 5p": {"electrons_per_atom": 0.9, "centre_eV": -7.79, "lower_mark_eV": -11.3, "upper_mark_eV": -4.2}, "S 3p": {"electrons_per_atom": 1.2, "centre_eV": -8.32, "lower_mark_eV": -9.6, "upper_mark_eV": -5.5}, "O 2p": {"electrons_per_atom": 4.8, "centre_eV": -5.16, "lower_mark_eV": -9.2, "upper_mark_eV": -2.6}}, "shares_within_0.3_eV_of_the_valence_band_top_percent": {"Sn 5s": 47, "O 2p": 39, "S 3p": 2, "Ag 4d": 1, "the rest": 11}, "shares_within_0.3_eV_of_the_conduction_band_bottom_percent": {"Sn 5s": 48, "O 2p": 33, "S 3p": 1, "the rest": 17}, "shares_of_the_highest_filled_state_percent": {"Sn 5s": 47, "O 2p": 40, "S 3p": 2, "Ag 4d": 1, "the rest": 10}, "shares_of_the_lowest_empty_state_percent": {"Sn 5s": 44, "O 2p": 29, "the rest": 27}}, "ground_state": {"method": "r²SCAN", "program": "our DFT code", "energy_above_hull_meV_per_atom": 108, "magnetic_order": "antiferromagnetic"}, "notes_on_the_results": {"notes": ["What a shell has below the lowest energy that is counted, as in the 2s bands of N, O and F, is left out, so its count can be short. That limit may run through a band here, so the marks and centres of Sn 5p may depend on it.", "The remaining notes are on the crystal's structure and ground state.", "In r²SCAN, a gap as narrow as this crystal's is often half the real one, or less."]}, "run_times": {"this_property": ["Our DFT code, r²SCAN single point with density of states (24 atoms, 7×7×7 k-mesh, 13×13×13 k-mesh for the density of states, spin-polarised): 1.8 min on 16 vCPUs (AMD EPYC)."]}}